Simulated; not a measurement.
{"formula": "Ta2MoGa", "space_group": "P4/mmm", "property": "plasma frequency and Fermi velocity", "method": {"name": "r²SCAN", "program": "The DFT code and BoltzTraP2 26.3.1", "known_error": "In our tests on 28 metals, its plasma frequencies missed the measured ones by 13% in the median and were mostly too high, most of all in the magnets Fe and FeSn, at 1.7 and 2.6 times the measured."}, "notes": ["BoltzTraP2 interpolated the bands from 288 irreducible k-points. The sums over the Fermi surface are at 300 K, without spin–orbit coupling. The plasma frequency is Drude's, unscreened. All electrons are taken to have one mean free path λ, which isn't calculated. Correlations that make electrons heavier are left out."], "values": {"plasma_frequency_eV": 4.41, "rms_fermi_velocity_1e5_m_per_s": 4.43, "resistivity_times_mean_free_path_1e-16_ohm_m2": 12.4, "lowest_plasma_frequency_eV": 4.01, "highest_plasma_frequency_eV": 4.6, "resistivity_times_mean_free_path_along_best_axis_1e-16_ohm_m2": 11.7, "resistivity_times_mean_free_path_along_worst_axis_1e-16_ohm_m2": 14.2}, "structure": {"cell": {"a": 3.34, "c": 5.923}, "sites": [["Ta", "2g", 0, 0, 0.2488], ["Mo", "1c", 0.5, 0.5, 0], ["Ga", "1d", 0.5, 0.5, 0.5]], "relaxed_in": "r²SCAN", "starting_structure": "a calculated one from the Alexandria database"}, "ground_state": {"method": "r²SCAN", "program": "dft", "energy_above_hull_meV_per_atom": 92, "magnetic_order": "none"}, "notes_on_the_results": {"notes": ["The plasma frequency is 4.60 eV in the ab plane and 4.01 along c, with a root mean square of 4.41. On their own k-mesh, these sums have 0.63 states per eV and atom at the Fermi level.", "The resistivity times λ is 11.7 × 10⁻¹⁶ Ω m² in the ab plane and 14.2 along c, with a harmonic mean of 12.4."]}, "run_times": {"this_property": ["r²SCAN single point with band energies, 3 runs (4 atoms, 648 k-points): from 8 s (bands at 126 k-points) to 11 s (bands at 320 k-points) on 4 vCPUs (Intel Xeon), summing to 29 s.", "BoltzTraP2, band interpolation and Boltzmann transport, 2 runs (4 atoms): 5 s (3 bands, 126 irreducible k-points) and 5 s (4 bands, 288 irreducible k-points) on 4 vCPUs (AMD EPYC).", "Together these used 2.6 vCPU-minutes."]}}